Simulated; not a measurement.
{"formula": "RbTlMo2O8", "space_group": "P-3m1", "property": "band gap", "method": {"name": "HSE06, without phonons or spin–orbit coupling, but for the values that name the coupling", "program": "dft"}, "notes": ["The change that spin–orbit coupling makes to the gap is from HSE06 made self-consistent with it."], "structure": {"cell": {"a": 5.929, "c": 7.673}, "sites": [["Rb", "1a", 0, 0, 0], ["Tl", "1b", 0, 0, 0.5], ["Mo", "2d", "1/3", "2/3", 0.2482], ["O", "2d", "1/3", "2/3", 0.0243], ["O", "6i", 0.1686, 0.8314, 0.3201]], "relaxed_in": "r²SCAN", "starting_structure": "a calculated one from the Alexandria database"}, "values": {"band_gap_eV": 4.72, "gap_type": "direct", "valence_top_at": "M", "conduction_bottom_at": "M", "least_direct_gap_eV": 4.72, "band_gap_with_spin_orbit_eV": 4.73, "least_direct_gap_with_spin_orbit_eV": 4.73}, "ground_state": {"method": "r²SCAN", "program": "dft", "energy_above_hull_meV_per_atom": 17, "band_gap_eV": 3.65, "band_gap_with_spin_orbit_eV": 3.67, "magnetic_order": "none"}, "notes_on_the_results": {"notes": ["The remaining notes are on the crystal's structure and ground state.", "The crystal lies 17 meV per atom above another structure of this formula, one built by analogy with a form of RbYMo₂O₈, in space group Pbcn."], "on_the_method": {"known_error": "In our tests on 35 oxides of early transition metals to which it gave over 4 eV, HSE06's gap was always wider than the measured one, mostly an edge of absorption, by 1.0 eV on average."}}, "run_times": {"this_property": ["HSE06 single point with band energies, 2 runs (12 atoms): 9 s (18 k-points, bands at 1 k-point) and 27 s (36 k-points, bands at 3 k-points) on 16 vCPUs (Intel Xeon).", "HSE06+SOC single point with band energies (12 atoms, 18 k-points, bands at 1 k-point): 43 s on 16 vCPUs (Intel Xeon).", "Together these used 21 vCPU-minutes."]}}